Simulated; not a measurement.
{"formula": "CaCoC", "space_group": "P-1", "property": "magnetic ground state among collinear orders", "method": {"name": "r²SCAN", "program": "dft", "known_error": "On metals of V to Ni other than oxides and halides in our tests, it told rightly whether a magnet has a net moment or is an antiferromagnet in 82 of 96, made strong magnets' net moments 14% too large on average, and gave moments to 13 of 22 that have no magnetic order. Its competing phases and elements may have used any of our builds. Put on one zero, their energies agreed within 0.13 meV per atom in nine of ten, but about one magnetic run in fifty ended in another state."}, "notes": ["The moments are spins alone, and a site's is that within a sphere whose radius is about 0.4 of its atom's shortest bond.", "The polarisation is averaged over about 0.1 eV.", "Moments that are too large can reverse the polarisation's sign, as they do in iron.", "r²SCAN puts the magnetic metals Cr, Fe and Co too low in energy beside many of their compounds, so one that has been made can seem unstable, most of all where that element is among its competing phases.", "In our tests r²SCAN made most magnetic metals' net moments too large, a few by over half. A weak moment can be several times too large, and even a large one may not be real."], "caution": "Some of these results are doubtful; see the notes after them.", "values": {"magnetic_order": "ferromagnetic", "kind_of_order_is_decided_in_this_method": false, "net_moment_μB_per_formula_unit": 0.25, "magnetisation_T": 0.063, "site_moments_μB": {"Co": 0.24}, "spin_polarisation_at_fermi_level_percent": 74, "list_of_orders": [{"order": "parallel spins", "energy_meV_per_magnetic_atom": 0}, {"order": "spins opposed in none of the Co–Co pairs at 2.36 Å, all at 4.53 Å and all at 4.66 Å", "energy_meV_per_magnetic_atom": 1.3}, {"order": "spins opposed in none of the Co–Co pairs at 2.36 Å, all at 4.53 Å and none at 4.66 Å", "energy_meV_per_magnetic_atom": 2.9}, {"order": "spins opposed in none of the Co–Co pairs at 2.36 Å, none at 4.53 Å and all at 4.66 Å", "energy_meV_per_magnetic_atom": 4.0}, {"order": "spins opposed in all of the Co–Co pairs at 2.36 Å, all at 4.53 Å and none at 4.66 Å", "energy_meV_per_magnetic_atom": 6.3}]}, "structure": {"cell": {"a": 3.583, "b": 4.986, "c": 5.617, "alpha": 70.5, "beta": 80.37, "gamma": 89.53}, "sites": [["Ca", "2i", 0.2189, 0.3218, 0.3133], ["Co", "2i", 0.2861, 0.103, 0.8605], ["C", "2i", 0.1968, 0.8552, 0.2053]], "relaxed_in": "r²SCAN", "starting_structure": "a calculated one from the Open Quantum Materials Database"}, "ground_state": {"method": "r²SCAN", "program": "dft", "energy_above_hull_meV_per_atom": 94}, "notes_on_the_results": {"notes": ["By their coarse meshes of k-points, the list's energies can be several meV off.", "Another structure of this formula, one from OQMD in space group P2_1/c, lies 60 meV per atom below the crystal.", "The magnetic order is undecided, since the lowest states are too close to rank with confidence. The values are for one of them. DFT often gives a metal weak moments that the real one lacks, so this one's may not be real.", "This is the lowest state found from 18 collinear starts. The list's distances and energies, per Co, are from rougher runs with fewer k-points, on the structure relaxed from parallel spins. With the full k-points, and relaxed only where that promised a gain, the best other state lies 2.3 meV per Co higher. The list leaves out further states, from +6.5 up."]}}